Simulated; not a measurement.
{"formula": "Ca5Si3", "space_group": "I4/mcm", "property": "Seebeck coefficient against doping and temperature", "of": {"carriers": "electrons"}, "method": {"name": "Boltzmann equation at a constant relaxation time, on HSE06's bands with spin–orbit coupling, as our own script fitted them to its levels and r²SCAN's", "program": "The DFT code and BoltzTraP2 26.3.1", "known_error": "In our tests on five undoped semimetals at 300 K, it had the wrong sign in two, and missed the measured coefficients by 8 to 79 μV/K, while it gave another, Fe₂VAl, a false gap of about 1 eV. In later tests with the DFT code on ScAs and WSi₂, whose bands overlap by over 1 eV, it had the right signs, and missed their small coefficients by up to 7 μV/K. Our only test on a doped crystal whose bands overlap by over 0.1 eV in r²SCAN was Cu₃SbSe₄, which is really a semiconductor, and there it missed measured coefficients by up to 370 μV/K."}, "notes": ["BoltzTraP2 interpolated the bands from 319 k-points that symmetry leaves distinct, and misses further points near the edges by about 2 meV.", "Each mass is that of one parabolic band with as many electrons and the same conductivity or Seebeck coefficient. Those are of the electrons alone, and count the undoped crystal's own among them.", "The values without an axis are for grains of all orientations side by side.", "While one sign of carrier conducts, the coefficient depends on how the relaxation time changes with energy, and not on its length. The second set of values has scattering in proportion to the density of states, which in doped crystals missed measurements by more, nearly always falling short, and sometimes had the wrong sign. Among undoped semimetals it had the measured sign in CoSi, NbP, NbAs, TaAs and ScAs, but on r²SCAN's bands not in Fe₂VAl.", "Doping only moves the Fermi level in the static crystal's bands, which is crude at 10²¹ per cm³. Phonon drag and polarons are left out, and whether the crystal can be so doped or so heated isn't calculated."], "caution": "Some of these results are doubtful; see the notes after them.", "values": {"net_doping_per_cm3": [1e+18, 1e+19, 1e+20, 1e+21], "seebeck_coefficient_microvolt_per_K": {"300 K": [12, 10, -18, -22], "600 K": [-10, -11, -27, -43], "900 K": [-28, -29, -38, -59]}, "seebeck_coefficient_with_scattering_by_density_of_states_microvolt_per_K": {"300 K": [-90, -88, -59, -7], "600 K": [-64, -62, -50, -11], "900 K": [-54, -53, -47, -18]}, "seebeck_coefficient_by_axis_microvolt_per_K": {"a": {"300 K": [-14, -16, -33, -25], "600 K": [-37, -38, -49, -46], "900 K": [-56, -57, -63, -63]}, "c": {"300 K": [66, 64, 23, -7], "600 K": [59, 57, 37, -21], "900 K": [57, 55, 44, -29]}}, "conductivity_over_relaxation_time_1e18_per_ohm_m_s": {"300 K": [11, 11, 12, 42], "600 K": [16, 16, 16, 42], "900 K": [21, 21, 22, 42]}, "conductivity_over_relaxation_time_by_axis_1e18_per_ohm_m_s": {"a": {"300 K": [11, 12, 13, 55], "600 K": [17, 17, 18, 54], "900 K": [24, 24, 25, 54]}, "c": {"300 K": [11, 11, 9.6, 18], "600 K": [14, 13, 13, 18], "900 K": [16, 16, 15, 18]}}, "undoped_seebeck_coefficient_microvolt_per_K": {"300 K": 13, "600 K": -9, "900 K": -28}, "undoped_seebeck_coefficient_with_scattering_by_density_of_states_microvolt_per_K": {"300 K": -90, "600 K": -64, "900 K": -54}, "undoped_seebeck_coefficient_by_axis_microvolt_per_K": {"a": {"300 K": -14, "600 K": -37, "900 K": -56}, "c": {"300 K": 67, "600 K": 59, "900 K": 57}}, "undoped_conductivity_over_relaxation_time_1e18_per_ohm_m_s": {"300 K": 11, "600 K": 16, "900 K": 21}, "undoped_conductivity_over_relaxation_time_by_axis_1e18_per_ohm_m_s": {"a": {"300 K": 11, "600 K": 17, "900 K": 24}, "c": {"300 K": 11, "600 K": 14, "900 K": 16}}, "undoped_carriers_of_each_sign_per_cm3": {"300 K": 1e+20, "600 K": 1.8e+20, "900 K": 3e+20}, "fermi_level_above_the_conduction_band_bottom_eV": {"300 K": [0.14, 0.14, 0.17, 0.5], "600 K": [0.19, 0.19, 0.21, 0.49], "900 K": [0.24, 0.24, 0.26, 0.48]}, "conductivity_mass_in_electron_masses": {"300 K": [0.36, 0.36, 0.37, 0.66], "600 K": [0.42, 0.42, 0.44, 0.67], "900 K": [0.5, 0.5, 0.51, 0.69]}, "seebeck_mass_in_electron_masses": {"300 K": [0.53, 0.53, 0.5, 0.74], "600 K": [0.52, 0.52, 0.52, 0.72], "900 K": [0.57, 0.57, 0.58, 0.7]}, "highest_power_factor_over_relaxation_time_1e10_W_per_m_K2_s": {"300 K": 2.1, "600 K": 7.7, "900 K": 14}, "doping_at_that_power_factor_per_cm3": {"300 K": 9e+20, "600 K": 8e+20, "900 K": 1e+21}, "seebeck_coefficient_at_that_power_factor_microvolt_per_K": {"300 K": -23, "600 K": -46, "900 K": -59}, "overlap_of_these_bands_eV": 0.15}, "structure": {"cell": {"a": 7.644, "c": 14.757}, "sites": [["Ca", "4c", 0, 0, 0], ["Ca", "16l", 0.181, 0.681, 0.1391], ["Si", "4a", 0, 0, 0.25], ["Si", "8h", 0.3879, 0.8879, 0]], "relaxed_in": "r²SCAN", "starting_structure": "a measured one from the Crystallography Open Database"}, "ground_state": {"method": "r²SCAN", "program": "dft", "energy_above_hull_meV_per_atom": 0, "magnetic_order": "none"}, "notes_on_the_results": {"notes": ["The bands are r²SCAN's, corrected by a fit to HSE06's own levels at 47 k-points. Near the edges the fit misses a point that is left out of it by about 17 meV, on average.", "The bands have an overlap of 0.15 eV, against an overlap of 0.15 eV in r²SCAN with spin–orbit coupling. A narrow gap or an overlap can change much with the method, and these results with it.", "Within 0.3 eV of their bottom, the conduction bands have minima at the zone-boundary point k = (0, 0, 1) (one valley) and at Γ (one valley, 0.05 eV higher). Here k is in the reciprocal axes of the conventional cell. Near the valence band's top the fit misses one of HSE06's own levels by 39 meV. Valleys with a barrier of under 15 meV between them count as one.", "If the real crystal has a gap, even HSE06 may leave it too narrow or closed, since the structure was relaxed without one, which can move the bonds that set it.", "The undoped crystal's own electrons and holes change the coefficient by 10 μV/K or more up to 10²⁰ per cm³ at 300 K, up to 10²⁰ at 600 K and up to 10²⁰ at 900 K, and the second set's often at heavier doping and lower temperature too. Those values, of which some even have their sign reversed, hang on the overlap, and on giving electrons and holes the same relaxation time.", "The undoped values hang on the overlap, and the coefficient above all on the assumption that electrons and holes have the same relaxation time. At 300 K the two sets disagree even in its sign, so the bands alone don't settle it.", "The highest power factor is sought among the dopings of 10¹⁷ to 10²¹ per cm³ that give the coefficient the carriers' own sign, and leave the Fermi level within 0.5 eV of the overlap. At 900 K it is still rising at one of those limits. At 300, 600 and 900 K its coefficient is under 100 μV/K in size, so the carriers' own conduction of heat would leave a poor thermoelectric."]}, "run_times": {"this_property": ["r²SCAN+SOC single point with band energies, 9 runs (16 atoms, 147 k-points): from 17 s (bands at 5 k-points) to 66 s (bands at 100 k-points) on 16 vCPUs (AMD EPYC), summing to 5.5 min.", "Gaussian-process model of a hybrid's correction to the bands, 4 runs: 2 to 3 s each on 4 vCPUs (AMD EPYC), summing to 11 s.", "HSE06+SOC single point with band energies, 4 runs (16 atoms, 16 k-points, light settings): from 7.5 min to 11 min (both of those: bands at 9 k-points) on 32 vCPUs (AMD EPYC), summing to 40 min.", "BoltzTraP2, band interpolation and Boltzmann transport (16 atoms, 10 bands, 319 irreducible k-points): 10 s on 4 vCPUs (AMD EPYC).", "BoltzTraP2, band interpolation and search for valleys (16 atoms, 10 bands, 319 irreducible k-points): 8 s on 4 vCPUs (AMD EPYC).", "Together these used 23 vCPU-hours."]}}